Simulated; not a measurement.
{"formula": "CsRh5S8", "space_group": "C2/m", "property": "vacancy", "of": {"defect": "S vacancy", "site": ["S", "4i", 0.0778, 0, 0.6349], "charge": 0}, "method": {"name": "r²SCAN supercell, relaxed in a fixed cell", "program": "dft", "known_error": "In 25 pure metals the vacancy's energy was 0.3 eV from the measured one on average and up to 1.1 eV off, and five vacancies other than O's in compounds with a gap were 0.2 to 1.1 eV too low; no alloy or metallic compound was checked, and of magnetic compounds only two oxides, whose O vacancies were 0.3 and 0.9 eV too high."}, "notes": ["It is in a supercell of 84 atoms that repeats every 10.6 Å.", "In the compound the chemical potential of S is at most its element's, and wherever it is lower, the vacancy costs less by as much.", "Only the neutral defect was calculated, though in a crystal with a gap a charged one may cost less.", "An element's sites are numbered in the order in which the structure lists them."], "structure": {"cell": {"a": 18.174, "b": 3.527, "c": 8.685, "beta": 105.73}, "sites": [["Cs", "2a", 0, 0, 0], ["Rh", "2d", 0, 0.5, 0.5], ["Rh", "4i", 0.1599, 0, 0.4728], ["Rh", "4i", 0.2028, 0, 0.8289], ["S", "4i", 0.0778, 0, 0.6349], ["S", "4i", 0.2619, 0, 0.3444], ["S", "4i", 0.323, 0, 0.0162], ["S", "4i", 0.412, 0, 0.6622]], "relaxed_in": "r²SCAN", "starting_structure": "a calculated one from the Alexandria database"}, "values": {"formation_energy_with_its_atom_put_in_its_element_eV": 2.06, "the_same_with_no_atom_moved_eV": 2.47, "element_as": "orthorhombic S₈ (space group Fddd)", "change_of_net_moment_muB": 0.0}, "ground_state": {"method": "r²SCAN", "program": "dft", "energy_above_hull_meV_per_atom": 0, "magnetic_order": "none"}, "notes_on_the_results": {"notes": ["Of the sites that DFT relaxed, the cheapest is S1.", "Relaxing moves the nearest atoms: 4 Rh by between 0.16 Å inwards and 0.12 Å outwards.", "The crystal's gap in r²SCAN is 0.64 eV, and the vacancy leaves no level deep in it, and no free electrons or holes. Its filled levels lie in the valence band or near it, so any electrons that it frees lie that low, which doesn't rule out a deep donor.", "A learned potential (PET-OMat) gave DFT its first guesses, and found no other low minimum by pushing the atoms around this vacancy. Also relaxed: S4, 0.15 eV higher (its largest move is S's 0.12 Å); S3, 0.21 eV higher (its largest move is Cs's 0.16 Å); S2, 0.30 eV higher (its largest move is S's 0.07 Å).", "The remaining notes are on the crystal's structure and ground state.", "At its size, the gap in r²SCAN is typically 20 to 40% too narrow, by our tests, and can be under half the real one."]}, "run_times": {"this_property": ["The learned potential PET-OMat, relaxations of a supercell with a vacancy (83 atoms, 4 defect positions): 43 s on 16 vCPUs (Intel Xeon).", "r²SCAN relaxation in a fixed cell, 5 runs (12 k-points): from 94 s (84 atoms, 6 steps) to 2.7 min (83 atoms, 7 steps) on 16 vCPUs (Intel Xeon), summing to 11 min.", "r²SCAN single point, 15 runs: from 13 s (14 atoms, 180 k-points) to 3.5 min (83 atoms, 12 k-points, spin-polarised) on 16 vCPUs, summing to 27 min.", "r²SCAN single point (14 atoms, 72 k-points): 33 s on 4 vCPUs (Intel Xeon).", "Together these used 10 vCPU-hours.", "Its runs, timed or not, include those on the perfect crystal, but not any shared ones behind its element's energy."]}}